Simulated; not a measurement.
{"formula": "BP", "space_group": "F-43m", "property": "the cohesive energy", "method": {"name": "diffusion Monte Carlo on cohesion, starting from the crystal as relaxed in r²SCAN", "program": "QMCPACK 4.4.0; Quantum ESPRESSO 7.5", "as_run": ["QMCPACK calculated the energy by diffusion Monte Carlo, with the nodes of LDA's orbitals, for the structure that r²SCAN relaxed, and moved no atom."], "by_quantity": ["cohesive energy: diffusion Monte Carlo"], "in_general": "Fixed-node diffusion Monte Carlo on LDA's orbitals with ccECP pseudopotentials, extrapolated from two supercells and two time steps, without vibrations or spin–orbit coupling. In our tests this set-up missed twelve simple crystals' measurements without zero-point energy (Goldzak et al., 2022) by 0.05 eV per atom on average and 0.12 at most. r²SCAN's average was 0.06. This set-up missed some compounds of Ti or later groups' metals by up to 0.8. Quantum ESPRESSO gives the crystal's orbitals and size corrections, and QMCPACK its energy. The free atoms are QMCPACK's on PySCF's orbitals, or PySCF's alone for H, Li, Be, Na and Mg. Our own scripts extrapolate the energies.", "caveats": ["The error is that of the walks' statistics and of the extrapolation from two supercells to an endless crystal, with an allowance for the fixed nodes and the pseudopotentials. That allowance, 0.06 eV per atom, mostly cancels between two forms of one formula. But a run scatters by about 0.02, or about its statistical error where that is larger, and such scatter doesn't cancel."]}, "notes": ["QMCPACK calculated the energy by diffusion Monte Carlo, with the nodes of LDA's orbitals, for the structure that r²SCAN relaxed, and moved no atom.", "The error is that of the walks' statistics and of the extrapolation from two supercells to an endless crystal, with an allowance for the fixed nodes and the pseudopotentials. That allowance, 0.06 eV per atom, mostly cancels between two forms of one formula. But a run scatters by about 0.02, or about its statistical error where that is larger, and such scatter doesn't cancel. The statistical error is a chosen aim, which longer walks would lower."], "values": {"cohesive_energy_by_diffusion_Monte_Carlo_in_eV_per_atom": 5.2, "correction_by_diffusion_Monte_Carlo_to_the_cohesive_energy_in_eV_per_atom": -0.07}, "structure": {"cell": {"a": 4.537}, "sites": [["B", "4a", 0, 0, 0], ["P", "4c", 0.25, 0.25, 0.25]], "relaxed_in": "r²SCAN", "starting_structure": "a measured one from the Crystallography Open Database"}, "notes_on_the_results": {"notes": ["Cohesive energy by diffusion Monte Carlo: 5.20 ± 0.07 eV per atom, from free atoms with the same pseudopotentials, without zero-point motion.", "r²SCAN itself gives 5.27 eV per atom, so the correction by diffusion Monte Carlo is −0.07 ± 0.07.", "The walks were in supercells of 16 and 60 atoms at a time step of 0.025 Ha⁻¹, and in the smaller at 0.05 too. Their cohesive energies were first corrected in LDA, by +0.079 and −0.044 eV per atom for their k-points, and by −0.457 and −0.122 for their size, after Kwee, Zhang and Krakauer (2008). The extrapolation to an endless crystal then changes the larger's by −0.013, and that to no time step by −0.001. The walks' statistics alone give an error of 0.013."], "on_the_method": {"uncertainty_of_the_calculation": {"cohesive energy": "0.07 eV per atom"}}}, "run_times": {"this_calculation": ["Quantum ESPRESSO, LDA ground states without and with the KZK finite-size correction (2 atoms, 8×8×8 k-mesh, 140 Ry cutoff): 13 s on 16 vCPUs (AMD EPYC)."]}}